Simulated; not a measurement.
{"formula": "Y5Si2Te2", "space_group": "Cmce", "property": "magnetic ordering temperature, exchange couplings and magnons", "method": {"name": "r²SCAN linear response, with a classical Monte Carlo", "program": "The DFT code and UppASD 6.0.2"}, "notes": ["The spins are turned slightly, with all the electrons free to relax, and the energy is mapped on E = −Σ J e·e over pairs of unit vectors, so a positive J favours parallel spins.", "The Curie–Weiss temperature is much rougher than an ordering temperature, and can have the wrong sign where couplings compete.", "A coupling's neighbours are the number of such pairs that an atom of its first site has, on average.", "An element's sites are numbered as they come in the structure.", "The values leave out spin–orbit coupling.", "The remaining notes are on the crystal's structure and ground state.", "r²SCAN+rVV10 can give a metal moments that are too large, or that the real one lacks, and can choose the wrong order."], "values": {"curie_temperature_K": 106, "mean_field_temperature_K": 163, "curie_weiss_temperature_K": 163, "model_keeps_the_order": true, "magnon_bandwidth_meV": 91, "mean_spins_with_what_they_induce_μB": {"Y1": 1.75}, "chief_couplings": [{"pair": "Y1–Y1", "distance_Å": 5.51, "neighbours": 4, "J_meV": 8.3}, {"pair": "Y1–Y1", "distance_Å": 7.78, "neighbours": 2, "J_meV": 1.1}, {"pair": "Y1–Y1", "distance_Å": 7.8, "neighbours": 2, "J_meV": -1.7}, {"pair": "Y1–Y1", "distance_Å": 8.52, "neighbours": 4, "J_meV": 1.9}, {"pair": "Y1–Y1", "distance_Å": 8.52, "neighbours": 4, "J_meV": 1.4}, {"pair": "Y1–Y1", "distance_Å": 11.02, "neighbours": 4, "J_meV": -0.3}, {"pair": "Y1–Y1", "distance_Å": 11.54, "neighbours": 4, "J_meV": 0.41}, {"pair": "Y1–Y1", "distance_Å": 11.54, "neighbours": 4, "J_meV": -0.26}, {"pair": "Y1–Y1", "distance_Å": 11.54, "neighbours": 8, "J_meV": -0.15}]}, "structure": {"cell": {"a": 15.144, "b": 7.802, "c": 7.782}, "sites": [["Y", "4a", 0, 0, 0], ["Y", "16g", 0.1244, 0.1651, 0.3337], ["Si", "8f", 0, 0.1319, 0.6309], ["Te", "8d", 0.206, 0, 0]], "relaxed_in": "r²SCAN+rVV10", "starting_structure": "a calculated one from the Alexandria database"}, "ground_state": {"method": "r²SCAN+rVV10", "program": "dft", "energy_above_hull_meV_per_atom": 38, "magnetic_order": "ferromagnetic"}, "notes_on_the_results": {"notes": ["In this calculation it is a metal. The moments on Y2 (0.26 μB) and Te (0.11 μB) count as induced, and not as spins. Induced moments are by Hirshfeld's partitioning.", "All of one atom's couplings add up to: Y1 +42.2 meV. The model fades them out between 12 and 24 Å, and each sum is of the faded ones, though the chief couplings are given whole.", "Cooled in UppASD, the model ends in a spiral with a period of about 94 Å, 0.02 meV per spin below this order. That gain is only 0.1% of the cooled state's energy. In that state the Y1–Y1 pairs at 5.51 Å that are parallel in this order have a mean cosine of +0.97, and the Y1–Y1 pairs at 7.80 Å that are parallel in this order have a mean cosine of +0.87. That is so near to this order that it counts as the same. But the DFT code, with all the couplings that its k-mesh gives and none faded out, warned that the order is unstable. So it is doubtful that the order holds, though the model keeps it.", "The magnons are from linear spin-wave theory without anisotropy, and some spins twist almost freely, at least in one direction, so no stiffness is given for the long waves. The higher magnons would be broadened by the electrons' spin flips.", "The response is on a k-mesh of 256 points, with a smearing of 0.1 eV.", "A metal's distant couplings converge slowly. In our test on 142 metals of up to 16 atoms, by the force theorem, a k-mesh 1.5 times as fine, with the couplings faded out by 36 Å, changed the mean-field temperature by a median 1%. It changed those stiffnesses and magnon speeds that we would give as values by a median 3%, and one in ten by over 14%, and it reversed the order's stability against small turns in 9 of the metals."]}, "run_times": {"this_property": ["r²SCAN single point (18 atoms, 36 k-points, spin-polarised, light settings): 23 s on 4 vCPUs (AMD EPYC).", "r²SCAN single point with exchange couplings (18 atoms, 256 k-points, spin-polarised): 11 min on 16 vCPUs (Intel Xeon).", "UppASD, classical Heisenberg Monte Carlo temperature scan with the model's ground state and spin waves (2 spins and 246 couplings per cell, supercells of some thousands of spins): 33 min on 2 vCPUs (AMD EPYC).", "Together these used 4.0 vCPU-hours."]}}